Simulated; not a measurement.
{"formula": "CrP4O12", "space_group": "P-1", "property": "electric field gradients and quadrupole couplings", "method": {"name": "r²SCAN+U (U = 1 eV on Cr)", "program": "dft", "known_error": "In our tests on 74 crystals, none a known magnet or with a U, 83 quadrupole couplings lay typically 10% from the measured ones, but small ones can be far off, and in four salts with nearly degenerate d orbitals Fe's Mössbauer splittings were mostly 1.6 to 3 times too large."}, "notes": ["The gradients are for atoms at rest. Vzz is the tensor's principal value of largest size. A coupling is the size of eQVzz/h, for the isotope's tabulated quadrupole moment Q (Stone, IAEA, INDC(NDS)-0833, 2021). A site's number counts its element's sites in the structure's order.", "The gradients are those of the magnetic state, whose order, uneven filling of the orbitals or slight distortion can give a site a gradient or an asymmetry that the structure's symmetry forbids. Where it makes a site's atoms differ, the largest is given. An NQR line leaves out the hyperfine field of that order, which would split it.", "The remaining notes are on the crystal's structure and ground state.", "In our tests on oxides, the gap in r²SCAN with a U missed measured ones by 0.5 eV on average, and was about as often too wide as too narrow.", "r²SCAN+U can choose the wrong magnetic order, or give one to a crystal that really has none.", "With a U, an order of the d orbitals can distort a crystal far more than it really does."], "caution": "Some of these results are doubtful; see the notes after them.", "values": {"sites": {"Cr1": {"Vzz_1e21_V_per_m2": -1.12, "asymmetry": 0.4, "isotope": "53Cr", "quadrupole_coupling_size_MHz": 4.05, "highest_NQR_line_MHz": 2.08}, "Cr2": {"Vzz_1e21_V_per_m2": -5.68, "asymmetry": 0.97, "isotope": "53Cr", "quadrupole_coupling_size_MHz": 20.6, "highest_NQR_line_MHz": 11.8}, "P1": {"Vzz_1e21_V_per_m2": -7.82, "asymmetry": 0.48}, "P2": {"Vzz_1e21_V_per_m2": -7.82, "asymmetry": 0.39}, "P3": {"Vzz_1e21_V_per_m2": -5.28, "asymmetry": 0.31}, "P4": {"Vzz_1e21_V_per_m2": -6.96, "asymmetry": 0.44}, "O1": {"Vzz_1e21_V_per_m2": 8.73, "asymmetry": 0.23, "Vzz_axis": "at 15° to its shortest bond (to P)", "isotope": "17O", "quadrupole_coupling_size_MHz": 5.4, "highest_NQR_line_MHz": 1.6}, "O2": {"Vzz_1e21_V_per_m2": 9.91, "asymmetry": 0.26, "Vzz_axis": "towards a neighbouring P", "isotope": "17O", "quadrupole_coupling_size_MHz": 6.13, "highest_NQR_line_MHz": 1.82}, "O3": {"Vzz_1e21_V_per_m2": 13.6, "asymmetry": 0.41, "Vzz_axis": "at 25° to its shortest bond (to P)", "isotope": "17O", "quadrupole_coupling_size_MHz": 8.43, "highest_NQR_line_MHz": 2.45}, "O4": {"Vzz_1e21_V_per_m2": -13.1, "asymmetry": 0.43, "Vzz_axis": "at 90° to its shortest bond (to P)", "isotope": "17O", "quadrupole_coupling_size_MHz": 8.11, "highest_NQR_line_MHz": 2.35}, "O5": {"Vzz_1e21_V_per_m2": 9.78, "asymmetry": 0.24, "Vzz_axis": "towards a neighbouring P", "isotope": "17O", "quadrupole_coupling_size_MHz": 6.05, "highest_NQR_line_MHz": 1.8}, "O6": {"Vzz_1e21_V_per_m2": 10.1, "asymmetry": 0.16, "Vzz_axis": "at 13° to its shortest bond (to P)", "isotope": "17O", "quadrupole_coupling_size_MHz": 6.27, "highest_NQR_line_MHz": 1.87}, "O7": {"Vzz_1e21_V_per_m2": 10.3, "asymmetry": 0.2, "Vzz_axis": "at 14° to its shortest bond (to P)", "isotope": "17O", "quadrupole_coupling_size_MHz": 6.39, "highest_NQR_line_MHz": 1.9}, "O8": {"Vzz_1e21_V_per_m2": 9.81, "asymmetry": 0.26, "Vzz_axis": "towards a neighbouring P", "isotope": "17O", "quadrupole_coupling_size_MHz": 6.07, "highest_NQR_line_MHz": 1.8}, "O9": {"Vzz_1e21_V_per_m2": 13.6, "asymmetry": 0.39, "Vzz_axis": "at 24° to its shortest bond (to P)", "isotope": "17O", "quadrupole_coupling_size_MHz": 8.42, "highest_NQR_line_MHz": 2.45}, "O10": {"Vzz_1e21_V_per_m2": 13.0, "asymmetry": 0.52, "Vzz_axis": "at 27° to its shortest bond (to P)", "isotope": "17O", "quadrupole_coupling_size_MHz": 8.02, "highest_NQR_line_MHz": 2.3}, "O11": {"Vzz_1e21_V_per_m2": 13.5, "asymmetry": 0.56, "Vzz_axis": "at 25° to its shortest bond (to P)", "isotope": "17O", "quadrupole_coupling_size_MHz": 8.38, "highest_NQR_line_MHz": 2.38}, "O12": {"Vzz_1e21_V_per_m2": 6.13, "asymmetry": 0.52, "Vzz_axis": "towards a neighbouring P", "isotope": "17O", "quadrupole_coupling_size_MHz": 3.79, "highest_NQR_line_MHz": 1.08}}}, "structure": {"cell": {"a": 5.157, "b": 8.868, "c": 10.716, "alpha": 69.63, "beta": 83.79, "gamma": 81.5}, "sites": [["Cr", "1a", 0, 0, 0], ["Cr", "1g", 0, 0.5, 0.5], ["P", "2i", 0.111, 0.2847, 0.0962], ["P", "2i", 0.228, 0.6167, 0.7045], ["P", "2i", 0.4571, 0.7305, 0.4385], ["P", "2i", 0.4653, 0.9877, 0.1842], ["O", "2i", 0.0061, 0.5702, 0.645], ["O", "2i", 0.0178, 0.2185, 0.0017], ["O", "2i", 0.0928, 0.7411, 0.7762], ["O", "2i", 0.185, 0.4555, 0.0479], ["O", "2i", 0.2442, 0.0351, 0.8389], ["O", "2i", 0.2518, 0.3149, 0.576], ["O", "2i", 0.2852, 0.6246, 0.4121], ["O", "2i", 0.3019, 0.9219, 0.1133], ["O", "2i", 0.3685, 0.1738, 0.1633], ["O", "2i", 0.3715, 0.7489, 0.5795], ["O", "2i", 0.3983, 0.9117, 0.3425], ["O", "2i", 0.41, 0.485, 0.7828]], "relaxed_in": "r²SCAN+U (U = 1 eV on Cr)", "starting_structure": "a calculated one from the Alexandria database"}, "ground_state": {"method": "r²SCAN+U", "program": "dft", "energy_above_hull_meV_per_atom": 73, "magnetic_order": "ferromagnetic", "kind_of_order_is_decided_in_this_method": false}, "notes_on_the_results": {"notes": ["By Löwdin's projections, O11's p orbital along the axis of Vzz holds 1.47 electrons, and the two across it 1.80 each on average; O3's p orbital along the axis of Vzz holds 1.48 electrons, and the two across it 1.80 each on average; O9's p orbital along the axis of Vzz holds 1.47 electrons, and the two across it 1.80 each on average. These counts move charge from anions to cations, so they compare only between sites with like neighbours, and to about 0.03 electron. In our tests such counts followed large changes of a gradient, but not always those of about 10%.", "Where the asymmetry is near 1, Vzz's sign and axis say little.", "The remaining notes are on the crystal's structure and ground state.", "The crystal's relaxation moved far from the starting structure.", "The crystal's relaxation began in space group C2/m with 34 atoms in the primitive cell, and didn't keep that symmetry.", "The magnetic order is undecided, since an order that lay near or below parallel spins in rougher runs has no final run on this structure.", "The electrons with a U may settle in several states, and this is the lowest that a search found in this cell."]}, "run_times": {"this_property": ["r²SCAN+U single point with electric field gradients (34 atoms, 96 k-points, spin-polarised): 80 s on 16 vCPUs (AMD EPYC).", "r²SCAN+U single point (34 atoms, 96 k-points, spin-polarised): 87 s on 16 vCPUs (AMD EPYC).", "Together these used 45 vCPU-minutes."]}}